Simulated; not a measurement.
{"series": "Quadrupole couplings: pairs of H in oxygen vacancies in amorphous In–Ga–Zn oxides with In:Ga = 3:1", "what_changes": "Zn's share of the cations, and the rate of cooling where the members' names differ in it", "about": "These values are gathered from the members' own records, and the series may have further members that aren't given here. A pair of members is compared in the methods that have both. The methods disagree on it if two put it in opposite orders, each by more than any stated margin, and it's otherwise too close to tell if one is within that margin. Signs are counted likewise. A percentage is null where the mean size is within the margin. Agreement between methods doesn't show that they're right.", "quantities": [{"quantity": "the mean over a film of the size of ²H's C_Q at a hydroxyl's H at charge +2, in MHz", "methods_and_checks": ["Plane-wave PAW DFT in VASP 6.6.1, with the potentials In_d, Ga_d_GW, Zn, O and H, at 450 eV, in a periodic amorphous cell of about 72 metal atoms, made self-consistent at the one k-point (¼, ¼, ¼). Each run begins with a rough one in PBEsol, which in a charged cell gives a BRMIX warning, as it starts from neutral atoms. Every run is a single point at a structure that r²SCAN relaxed in our DFT code, in a cell that a learned potential had quenched. A defect's structure is a minimum from a search about one site. It needn't be the lowest there, nor its charge the stable one. The cell has one defect for about 100 O, and a uniform background cancels any charge. Its O are matched to the perfect film's by the least movement, which also names any vacant site, and a distance from the defect is from the nearest of that site and its H. r²SCAN and LAK are meta-GGAs, and HSE06 is a screened hybrid. A quadrupole coupling, as NMR sees it, is C_Q = eQV_zz/h, where V_zz is the largest principal value in size of the electric field gradient at the nucleus, with the atoms at rest and no spin. η is that tensor's asymmetry, from 0 to 1, and near 1 the sign of C_Q means little. Q is 2.85783 for ²H, −25.58 for ¹⁷O, 772 for ¹¹⁵In, 107 for ⁷¹Ga and 122 for ⁶⁷Zn, in mb (Pyykkö, Mol. Phys. 116, 1328, 2018), the last good to 8%. The cores are frozen, so their polarisation is left out. The atoms described are any H, any hydroxyl's O, the nearest metal to any H on metal and, where electrons are trapped, the nearby metal or pair of metals whose spheres gain most s electrons in r²SCAN. Beside an H, those must also match the metals that hold the electrons in our DFT code. If that leaves no O or no metal, the most changed one is added, which is that within 4 Å whose 1s level the defect moves most, up or down. In, Ga and Zn count as bonded to O within 2.65, 2.35 and 2.5 Å, and to H within 2.45, 2.2 and 2.25, and H to O within 1.3. Against PySCF's r²SCAN with all electrons in 11 small molecules, the gradients at In, Ga and Zn were on average 10 to 12% too small with the usual potentials, and 2 to 4% with semicore ones, which free the next s and p shells. With either they were about 4% too small at O, and 3% too large at H. In four cells of amorphous InGaZnO₄, semicore potentials raised In's by 10%, Ga's by 9% and Zn's by 4%. No value here is corrected for that. In five defects' cells with the usual potentials, a cutoff of 600 eV or four k-points moved an element's in r²SCAN by under 1% on average. No larger cell was tried, and no second code has repeated a film. Against seven measured couplings of Zn, Ga and O in crystalline oxides and hydroxides, r²SCAN's median miss was 20%, which misses our bar of 15%, LAK's 20% and HSE06's 18%. r²SCAN's were 20 to 26% too small at three Ga, 43% at the one Zn, and up to 17% too large at three O. With semicore potentials, which we tried afterwards, its median miss was 18%. We found none at In or H, or in a film. Sites with no such form, which can be most of them, give no value. Two sites that lead to one form count once, and a quantity is over those that have it in all its methods. The methods share their atoms, so they can agree on a difference that is only the sample's scatter."], "members": [{"member": "In:Ga:Zn = 3:1:0, cooled at 10 K/ps", "note": "Over 8 values, with a standard error of about 0.017. In 1, the form leaves a lasting rearrangement of the film.", "r²SCAN": 0.229, "LAK": 0.227, "HSE06": 0.23}, {"member": "In:Ga:Zn = 3:1:1, cooled at 10 K/ps", "note": "Over 8 values, with a standard error of about 0.011. In 1, the form leaves a lasting rearrangement of the film.", "r²SCAN": 0.244, "LAK": 0.242, "HSE06": 0.245}, {"member": "In:Ga:Zn = 3:1:2, cooled at 10 K/ps", "note": "Over 7 values, with a standard error of about 0.024. In 2, the form leaves a lasting rearrangement of the film.", "r²SCAN": 0.234, "LAK": 0.233, "HSE06": 0.235}], "agreement": {"margin": 0.034, "all methods": {"on_each_member's_sign": {"agree": 3, "disagree": 0}, "on_each_pair's_order": {"agree": 0, "disagree": 0, "too_close_to_tell": 3}}, "LAK against r²SCAN": {"on_each_member's_sign": {"agree": 3, "disagree": 0}, "on_each_pair's_order": {"agree": 0, "disagree": 0, "too_close_to_tell": 3}, "mean_difference": -0.00167, "mean_absolute_difference_as_percent_of_the_mean_size": 0.7, "mean_absolute_difference_in_changes_between_members_as_percent_of_their_mean_size": null}, "HSE06 against r²SCAN": {"on_each_member's_sign": {"agree": 3, "disagree": 0}, "on_each_pair's_order": {"agree": 0, "disagree": 0, "too_close_to_tell": 3}, "mean_difference": 0.001, "mean_absolute_difference_as_percent_of_the_mean_size": 0.4, "mean_absolute_difference_in_changes_between_members_as_percent_of_their_mean_size": null}}}, {"quantity": "the mean over a film of the size of ²H's C_Q at an H on metal at charge +2, in MHz", "methods_and_checks": ["Plane-wave PAW DFT in VASP 6.6.1, with the potentials In_d, Ga_d_GW, Zn, O and H, at 450 eV, in a periodic amorphous cell of about 72 metal atoms, made self-consistent at the one k-point (¼, ¼, ¼). Each run begins with a rough one in PBEsol, which in a charged cell gives a BRMIX warning, as it starts from neutral atoms. Every run is a single point at a structure that r²SCAN relaxed in our DFT code, in a cell that a learned potential had quenched. A defect's structure is a minimum from a search about one site. It needn't be the lowest there, nor its charge the stable one. The cell has one defect for about 100 O, and a uniform background cancels any charge. Its O are matched to the perfect film's by the least movement, which also names any vacant site, and a distance from the defect is from the nearest of that site and its H. r²SCAN and LAK are meta-GGAs, and HSE06 is a screened hybrid. A quadrupole coupling, as NMR sees it, is C_Q = eQV_zz/h, where V_zz is the largest principal value in size of the electric field gradient at the nucleus, with the atoms at rest and no spin. η is that tensor's asymmetry, from 0 to 1, and near 1 the sign of C_Q means little. Q is 2.85783 for ²H, −25.58 for ¹⁷O, 772 for ¹¹⁵In, 107 for ⁷¹Ga and 122 for ⁶⁷Zn, in mb (Pyykkö, Mol. Phys. 116, 1328, 2018), the last good to 8%. The cores are frozen, so their polarisation is left out. The atoms described are any H, any hydroxyl's O, the nearest metal to any H on metal and, where electrons are trapped, the nearby metal or pair of metals whose spheres gain most s electrons in r²SCAN. Beside an H, those must also match the metals that hold the electrons in our DFT code. If that leaves no O or no metal, the most changed one is added, which is that within 4 Å whose 1s level the defect moves most, up or down. In, Ga and Zn count as bonded to O within 2.65, 2.35 and 2.5 Å, and to H within 2.45, 2.2 and 2.25, and H to O within 1.3. Against PySCF's r²SCAN with all electrons in 11 small molecules, the gradients at In, Ga and Zn were on average 10 to 12% too small with the usual potentials, and 2 to 4% with semicore ones, which free the next s and p shells. With either they were about 4% too small at O, and 3% too large at H. In four cells of amorphous InGaZnO₄, semicore potentials raised In's by 10%, Ga's by 9% and Zn's by 4%. No value here is corrected for that. In five defects' cells with the usual potentials, a cutoff of 600 eV or four k-points moved an element's in r²SCAN by under 1% on average. No larger cell was tried, and no second code has repeated a film. Against seven measured couplings of Zn, Ga and O in crystalline oxides and hydroxides, r²SCAN's median miss was 20%, which misses our bar of 15%, LAK's 20% and HSE06's 18%. r²SCAN's were 20 to 26% too small at three Ga, 43% at the one Zn, and up to 17% too large at three O. With semicore potentials, which we tried afterwards, its median miss was 18%. We found none at In or H, or in a film. Sites with no such form, which can be most of them, give no value. Two sites that lead to one form count once, and a quantity is over those that have it in all its methods. The methods share their atoms, so they can agree on a difference that is only the sample's scatter."], "members": [{"member": "In:Ga:Zn = 3:1:0, cooled at 10 K/ps", "note": "Over 8 values, with a standard error of about 0.011. In 1, the form leaves a lasting rearrangement of the film.", "r²SCAN": 0.056, "LAK": 0.058, "HSE06": 0.057}, {"member": "In:Ga:Zn = 3:1:1, cooled at 10 K/ps", "note": "Over 8 values, with a standard error of about 0.006. In 1, the form leaves a lasting rearrangement of the film.", "r²SCAN": 0.053, "LAK": 0.055, "HSE06": 0.054}, {"member": "In:Ga:Zn = 3:1:2, cooled at 10 K/ps", "note": "Over 7 values, with a standard error of about 0.006. In 2, the form leaves a lasting rearrangement of the film.", "r²SCAN": 0.047, "LAK": 0.049, "HSE06": 0.048}], "agreement": {"margin": 0.015, "all methods": {"on_each_member's_sign": {"agree": 3, "disagree": 0}, "on_each_pair's_order": {"agree": 0, "disagree": 0, "too_close_to_tell": 3}}, "LAK against r²SCAN": {"on_each_member's_sign": {"agree": 3, "disagree": 0}, "on_each_pair's_order": {"agree": 0, "disagree": 0, "too_close_to_tell": 3}, "mean_difference": 0.002, "mean_absolute_difference_as_percent_of_the_mean_size": 3.8, "mean_absolute_difference_in_changes_between_members_as_percent_of_their_mean_size": null}, "HSE06 against r²SCAN": {"on_each_member's_sign": {"agree": 3, "disagree": 0}, "on_each_pair's_order": {"agree": 0, "disagree": 0, "too_close_to_tell": 3}, "mean_difference": 0.001, "mean_absolute_difference_as_percent_of_the_mean_size": 1.9, "mean_absolute_difference_in_changes_between_members_as_percent_of_their_mean_size": null}}}, {"quantity": "the mean over a film of the size of ²H's C_Q at an H on metal at charge 0, in MHz", "methods_and_checks": ["Plane-wave PAW DFT in VASP 6.6.1, with the potentials In_d, Ga_d_GW, Zn, O and H, at 450 eV, in a periodic amorphous cell of about 72 metal atoms, made self-consistent at the one k-point (¼, ¼, ¼). Each run begins with a rough one in PBEsol, which in a charged cell gives a BRMIX warning, as it starts from neutral atoms. Every run is a single point at a structure that r²SCAN relaxed in our DFT code, in a cell that a learned potential had quenched. A defect's structure is a minimum from a search about one site. It needn't be the lowest there, nor its charge the stable one. The cell has one defect for about 100 O, and a uniform background cancels any charge. Its O are matched to the perfect film's by the least movement, which also names any vacant site, and a distance from the defect is from the nearest of that site and its H. r²SCAN and LAK are meta-GGAs, and HSE06 is a screened hybrid. A quadrupole coupling, as NMR sees it, is C_Q = eQV_zz/h, where V_zz is the largest principal value in size of the electric field gradient at the nucleus, with the atoms at rest and no spin. η is that tensor's asymmetry, from 0 to 1, and near 1 the sign of C_Q means little. Q is 2.85783 for ²H, −25.58 for ¹⁷O, 772 for ¹¹⁵In, 107 for ⁷¹Ga and 122 for ⁶⁷Zn, in mb (Pyykkö, Mol. Phys. 116, 1328, 2018), the last good to 8%. The cores are frozen, so their polarisation is left out. The atoms described are any H, any hydroxyl's O, the nearest metal to any H on metal and, where electrons are trapped, the nearby metal or pair of metals whose spheres gain most s electrons in r²SCAN. Beside an H, those must also match the metals that hold the electrons in our DFT code. If that leaves no O or no metal, the most changed one is added, which is that within 4 Å whose 1s level the defect moves most, up or down. In, Ga and Zn count as bonded to O within 2.65, 2.35 and 2.5 Å, and to H within 2.45, 2.2 and 2.25, and H to O within 1.3. Against PySCF's r²SCAN with all electrons in 11 small molecules, the gradients at In, Ga and Zn were on average 10 to 12% too small with the usual potentials, and 2 to 4% with semicore ones, which free the next s and p shells. With either they were about 4% too small at O, and 3% too large at H. In four cells of amorphous InGaZnO₄, semicore potentials raised In's by 10%, Ga's by 9% and Zn's by 4%. No value here is corrected for that. In five defects' cells with the usual potentials, a cutoff of 600 eV or four k-points moved an element's in r²SCAN by under 1% on average. No larger cell was tried, and no second code has repeated a film. Against seven measured couplings of Zn, Ga and O in crystalline oxides and hydroxides, r²SCAN's median miss was 20%, which misses our bar of 15%, LAK's 20% and HSE06's 18%. r²SCAN's were 20 to 26% too small at three Ga, 43% at the one Zn, and up to 17% too large at three O. With semicore potentials, which we tried afterwards, its median miss was 18%. We found none at In or H, or in a film. Sites with no such form, which can be most of them, give no value. Two sites that lead to one form count once, and a quantity is over those that have it in all its methods. The methods share their atoms, so they can agree on a difference that is only the sample's scatter."], "members": [{"member": "In:Ga:Zn = 3:1:0, cooled at 10 K/ps", "note": "Over 16 values, with a standard error of about 0.005.", "r²SCAN": 0.07, "LAK": 0.072, "HSE06": 0.071}, {"member": "In:Ga:Zn = 3:1:1, cooled at 10 K/ps", "note": "Over 16 values, with a standard error of about 0.003. In 2, the form relaxes to another structure in HSE06. In 2, the form leaves a lasting rearrangement of the film.", "r²SCAN": 0.064, "LAK": 0.067, "HSE06": 0.067}, {"member": "In:Ga:Zn = 3:1:2, cooled at 10 K/ps", "note": "Over 16 values, with a standard error of about 0.004. In 6, the form leaves a lasting rearrangement of the film. In 2, the form lies over another that a wider search found at its site.", "r²SCAN": 0.057, "LAK": 0.06, "HSE06": 0.059}], "agreement": {"margin": 0.008, "all methods": {"on_each_member's_sign": {"agree": 3, "disagree": 0}, "on_each_pair's_order": {"agree": 1, "disagree": 0, "too_close_to_tell": 2}}, "LAK against r²SCAN": {"on_each_member's_sign": {"agree": 3, "disagree": 0}, "on_each_pair's_order": {"agree": 1, "disagree": 0, "too_close_to_tell": 2}, "mean_difference": 0.00267, "mean_absolute_difference_as_percent_of_the_mean_size": 4.2, "mean_absolute_difference_in_changes_between_members_as_percent_of_their_mean_size": 7.7}, "HSE06 against r²SCAN": {"on_each_member's_sign": {"agree": 3, "disagree": 0}, "on_each_pair's_order": {"agree": 1, "disagree": 0, "too_close_to_tell": 2}, "mean_difference": 0.002, "mean_absolute_difference_as_percent_of_the_mean_size": 3.1, "mean_absolute_difference_in_changes_between_members_as_percent_of_their_mean_size": 15.4}}}, {"quantity": "the mean over a film of the size of ¹¹⁵In's C_Q at the nearest metal to an H on metal at charge 0, in MHz", "methods_and_checks": ["Plane-wave PAW DFT in VASP 6.6.1, with the potentials In_d, Ga_d_GW, Zn, O and H, at 450 eV, in a periodic amorphous cell of about 72 metal atoms, made self-consistent at the one k-point (¼, ¼, ¼). Each run begins with a rough one in PBEsol, which in a charged cell gives a BRMIX warning, as it starts from neutral atoms. Every run is a single point at a structure that r²SCAN relaxed in our DFT code, in a cell that a learned potential had quenched. A defect's structure is a minimum from a search about one site. It needn't be the lowest there, nor its charge the stable one. The cell has one defect for about 100 O, and a uniform background cancels any charge. Its O are matched to the perfect film's by the least movement, which also names any vacant site, and a distance from the defect is from the nearest of that site and its H. r²SCAN and LAK are meta-GGAs, and HSE06 is a screened hybrid. A quadrupole coupling, as NMR sees it, is C_Q = eQV_zz/h, where V_zz is the largest principal value in size of the electric field gradient at the nucleus, with the atoms at rest and no spin. η is that tensor's asymmetry, from 0 to 1, and near 1 the sign of C_Q means little. Q is 2.85783 for ²H, −25.58 for ¹⁷O, 772 for ¹¹⁵In, 107 for ⁷¹Ga and 122 for ⁶⁷Zn, in mb (Pyykkö, Mol. Phys. 116, 1328, 2018), the last good to 8%. The cores are frozen, so their polarisation is left out. The atoms described are any H, any hydroxyl's O, the nearest metal to any H on metal and, where electrons are trapped, the nearby metal or pair of metals whose spheres gain most s electrons in r²SCAN. Beside an H, those must also match the metals that hold the electrons in our DFT code. If that leaves no O or no metal, the most changed one is added, which is that within 4 Å whose 1s level the defect moves most, up or down. In, Ga and Zn count as bonded to O within 2.65, 2.35 and 2.5 Å, and to H within 2.45, 2.2 and 2.25, and H to O within 1.3. Against PySCF's r²SCAN with all electrons in 11 small molecules, the gradients at In, Ga and Zn were on average 10 to 12% too small with the usual potentials, and 2 to 4% with semicore ones, which free the next s and p shells. With either they were about 4% too small at O, and 3% too large at H. In four cells of amorphous InGaZnO₄, semicore potentials raised In's by 10%, Ga's by 9% and Zn's by 4%. No value here is corrected for that. In five defects' cells with the usual potentials, a cutoff of 600 eV or four k-points moved an element's in r²SCAN by under 1% on average. No larger cell was tried, and no second code has repeated a film. Against seven measured couplings of Zn, Ga and O in crystalline oxides and hydroxides, r²SCAN's median miss was 20%, which misses our bar of 15%, LAK's 20% and HSE06's 18%. r²SCAN's were 20 to 26% too small at three Ga, 43% at the one Zn, and up to 17% too large at three O. With semicore potentials, which we tried afterwards, its median miss was 18%. We found none at In or H, or in a film. Sites with no such form, which can be most of them, give no value. Two sites that lead to one form count once, and a quantity is over those that have it in all its methods. The methods share their atoms, so they can agree on a difference that is only the sample's scatter."], "members": [{"member": "In:Ga:Zn = 3:1:0, cooled at 10 K/ps", "note": "Over 7 values, with a standard error of about 22.", "r²SCAN": 183.0, "LAK": 182.0, "HSE06": 190.0}, {"member": "In:Ga:Zn = 3:1:1, cooled at 10 K/ps", "note": "Over 6 values, with a standard error of about 39. In 1, the form relaxes to another structure in HSE06.", "r²SCAN": 249.0, "LAK": 247.0, "HSE06": 261.0}, {"member": "In:Ga:Zn = 3:1:2, cooled at 10 K/ps", "note": "Over 8 values, with a standard error of about 20. In 3, the form leaves a lasting rearrangement of the film. In 1, the form lies over another that a wider search found at its site.", "r²SCAN": 196.0, "LAK": 194.0, "HSE06": 207.0}], "agreement": {"margin": 56.0, "all methods": {"on_each_member's_sign": {"agree": 3, "disagree": 0}, "on_each_pair's_order": {"agree": 1, "disagree": 0, "too_close_to_tell": 2}}, "LAK against r²SCAN": {"on_each_member's_sign": {"agree": 3, "disagree": 0}, "on_each_pair's_order": {"agree": 1, "disagree": 0, "too_close_to_tell": 2}, "mean_difference": -1.67, "mean_absolute_difference_as_percent_of_the_mean_size": 0.8, "mean_absolute_difference_in_changes_between_members_as_percent_of_their_mean_size": null}, "HSE06 against r²SCAN": {"on_each_member's_sign": {"agree": 3, "disagree": 0}, "on_each_pair's_order": {"agree": 1, "disagree": 0, "too_close_to_tell": 2}, "mean_difference": 10.0, "mean_absolute_difference_as_percent_of_the_mean_size": 4.8, "mean_absolute_difference_in_changes_between_members_as_percent_of_their_mean_size": null}}}, {"quantity": "the mean over a film of the size of ¹⁷O's C_Q at a hydroxyl's O at charge +2, in MHz", "methods_and_checks": ["Plane-wave PAW DFT in VASP 6.6.1, with the potentials In_d, Ga_d_GW, Zn, O and H, at 450 eV, in a periodic amorphous cell of about 72 metal atoms, made self-consistent at the one k-point (¼, ¼, ¼). Each run begins with a rough one in PBEsol, which in a charged cell gives a BRMIX warning, as it starts from neutral atoms. Every run is a single point at a structure that r²SCAN relaxed in our DFT code, in a cell that a learned potential had quenched. A defect's structure is a minimum from a search about one site. It needn't be the lowest there, nor its charge the stable one. The cell has one defect for about 100 O, and a uniform background cancels any charge. Its O are matched to the perfect film's by the least movement, which also names any vacant site, and a distance from the defect is from the nearest of that site and its H. r²SCAN and LAK are meta-GGAs, and HSE06 is a screened hybrid. A quadrupole coupling, as NMR sees it, is C_Q = eQV_zz/h, where V_zz is the largest principal value in size of the electric field gradient at the nucleus, with the atoms at rest and no spin. η is that tensor's asymmetry, from 0 to 1, and near 1 the sign of C_Q means little. Q is 2.85783 for ²H, −25.58 for ¹⁷O, 772 for ¹¹⁵In, 107 for ⁷¹Ga and 122 for ⁶⁷Zn, in mb (Pyykkö, Mol. Phys. 116, 1328, 2018), the last good to 8%. The cores are frozen, so their polarisation is left out. The atoms described are any H, any hydroxyl's O, the nearest metal to any H on metal and, where electrons are trapped, the nearby metal or pair of metals whose spheres gain most s electrons in r²SCAN. Beside an H, those must also match the metals that hold the electrons in our DFT code. If that leaves no O or no metal, the most changed one is added, which is that within 4 Å whose 1s level the defect moves most, up or down. In, Ga and Zn count as bonded to O within 2.65, 2.35 and 2.5 Å, and to H within 2.45, 2.2 and 2.25, and H to O within 1.3. Against PySCF's r²SCAN with all electrons in 11 small molecules, the gradients at In, Ga and Zn were on average 10 to 12% too small with the usual potentials, and 2 to 4% with semicore ones, which free the next s and p shells. With either they were about 4% too small at O, and 3% too large at H. In four cells of amorphous InGaZnO₄, semicore potentials raised In's by 10%, Ga's by 9% and Zn's by 4%. No value here is corrected for that. In five defects' cells with the usual potentials, a cutoff of 600 eV or four k-points moved an element's in r²SCAN by under 1% on average. No larger cell was tried, and no second code has repeated a film. Against seven measured couplings of Zn, Ga and O in crystalline oxides and hydroxides, r²SCAN's median miss was 20%, which misses our bar of 15%, LAK's 20% and HSE06's 18%. r²SCAN's were 20 to 26% too small at three Ga, 43% at the one Zn, and up to 17% too large at three O. With semicore potentials, which we tried afterwards, its median miss was 18%. We found none at In or H, or in a film. Sites with no such form, which can be most of them, give no value. Two sites that lead to one form count once, and a quantity is over those that have it in all its methods. The methods share their atoms, so they can agree on a difference that is only the sample's scatter."], "members": [{"member": "In:Ga:Zn = 3:1:0, cooled at 10 K/ps", "note": "Over 8 values, with a standard error of about 0.33. In 1, the form leaves a lasting rearrangement of the film.", "r²SCAN": 5.09, "LAK": 5.29, "HSE06": 5.11}, {"member": "In:Ga:Zn = 3:1:1, cooled at 10 K/ps", "note": "Over 8 values, with a standard error of about 0.32. In 1, the form leaves a lasting rearrangement of the film.", "r²SCAN": 5.34, "LAK": 5.53, "HSE06": 5.4}, {"member": "In:Ga:Zn = 3:1:2, cooled at 10 K/ps", "note": "Over 7 values, with a standard error of about 0.47. In 2, the form leaves a lasting rearrangement of the film.", "r²SCAN": 5.2, "LAK": 5.51, "HSE06": 5.21}], "agreement": {"margin": 0.66, "all methods": {"on_each_member's_sign": {"agree": 3, "disagree": 0}, "on_each_pair's_order": {"agree": 0, "disagree": 0, "too_close_to_tell": 3}}, "LAK against r²SCAN": {"on_each_member's_sign": {"agree": 3, "disagree": 0}, "on_each_pair's_order": {"agree": 0, "disagree": 0, "too_close_to_tell": 3}, "mean_difference": 0.233, "mean_absolute_difference_as_percent_of_the_mean_size": 4.5, "mean_absolute_difference_in_changes_between_members_as_percent_of_their_mean_size": null}, "HSE06 against r²SCAN": {"on_each_member's_sign": {"agree": 3, "disagree": 0}, "on_each_pair's_order": {"agree": 0, "disagree": 0, "too_close_to_tell": 3}, "mean_difference": 0.03, "mean_absolute_difference_as_percent_of_the_mean_size": 0.6, "mean_absolute_difference_in_changes_between_members_as_percent_of_their_mean_size": null}}}, {"quantity": "the mean over a film of the size of ¹⁷O's C_Q at the most changed O within 4 Å at charge 0, in MHz", "methods_and_checks": ["Plane-wave PAW DFT in VASP 6.6.1, with the potentials In_d, Ga_d_GW, Zn, O and H, at 450 eV, in a periodic amorphous cell of about 72 metal atoms, made self-consistent at the one k-point (¼, ¼, ¼). Each run begins with a rough one in PBEsol, which in a charged cell gives a BRMIX warning, as it starts from neutral atoms. Every run is a single point at a structure that r²SCAN relaxed in our DFT code, in a cell that a learned potential had quenched. A defect's structure is a minimum from a search about one site. It needn't be the lowest there, nor its charge the stable one. The cell has one defect for about 100 O, and a uniform background cancels any charge. Its O are matched to the perfect film's by the least movement, which also names any vacant site, and a distance from the defect is from the nearest of that site and its H. r²SCAN and LAK are meta-GGAs, and HSE06 is a screened hybrid. A quadrupole coupling, as NMR sees it, is C_Q = eQV_zz/h, where V_zz is the largest principal value in size of the electric field gradient at the nucleus, with the atoms at rest and no spin. η is that tensor's asymmetry, from 0 to 1, and near 1 the sign of C_Q means little. Q is 2.85783 for ²H, −25.58 for ¹⁷O, 772 for ¹¹⁵In, 107 for ⁷¹Ga and 122 for ⁶⁷Zn, in mb (Pyykkö, Mol. Phys. 116, 1328, 2018), the last good to 8%. The cores are frozen, so their polarisation is left out. The atoms described are any H, any hydroxyl's O, the nearest metal to any H on metal and, where electrons are trapped, the nearby metal or pair of metals whose spheres gain most s electrons in r²SCAN. Beside an H, those must also match the metals that hold the electrons in our DFT code. If that leaves no O or no metal, the most changed one is added, which is that within 4 Å whose 1s level the defect moves most, up or down. In, Ga and Zn count as bonded to O within 2.65, 2.35 and 2.5 Å, and to H within 2.45, 2.2 and 2.25, and H to O within 1.3. Against PySCF's r²SCAN with all electrons in 11 small molecules, the gradients at In, Ga and Zn were on average 10 to 12% too small with the usual potentials, and 2 to 4% with semicore ones, which free the next s and p shells. With either they were about 4% too small at O, and 3% too large at H. In four cells of amorphous InGaZnO₄, semicore potentials raised In's by 10%, Ga's by 9% and Zn's by 4%. No value here is corrected for that. In five defects' cells with the usual potentials, a cutoff of 600 eV or four k-points moved an element's in r²SCAN by under 1% on average. No larger cell was tried, and no second code has repeated a film. Against seven measured couplings of Zn, Ga and O in crystalline oxides and hydroxides, r²SCAN's median miss was 20%, which misses our bar of 15%, LAK's 20% and HSE06's 18%. r²SCAN's were 20 to 26% too small at three Ga, 43% at the one Zn, and up to 17% too large at three O. With semicore potentials, which we tried afterwards, its median miss was 18%. We found none at In or H, or in a film. Sites with no such form, which can be most of them, give no value. Two sites that lead to one form count once, and a quantity is over those that have it in all its methods. The methods share their atoms, so they can agree on a difference that is only the sample's scatter."], "members": [{"member": "In:Ga:Zn = 3:1:0, cooled at 10 K/ps", "note": "Over 8 values, with a standard error of about 0.61.", "r²SCAN": 3.51, "LAK": 3.3, "HSE06": 3.66}, {"member": "In:Ga:Zn = 3:1:1, cooled at 10 K/ps", "note": "Over 8 values, with a standard error of about 0.43. In 1, the form relaxes to another structure in HSE06. In 1, the form leaves a lasting rearrangement of the film.", "r²SCAN": 3.66, "LAK": 3.45, "HSE06": 3.82}, {"member": "In:Ga:Zn = 3:1:2, cooled at 10 K/ps", "note": "Over 8 values, with a standard error of about 0.52. In 3, the form leaves a lasting rearrangement of the film. In 1, the form lies over another that a wider search found at its site.", "r²SCAN": 3.49, "LAK": 3.25, "HSE06": 3.65}], "agreement": {"margin": 0.87, "all methods": {"on_each_member's_sign": {"agree": 3, "disagree": 0}, "on_each_pair's_order": {"agree": 0, "disagree": 0, "too_close_to_tell": 3}}, "LAK against r²SCAN": {"on_each_member's_sign": {"agree": 3, "disagree": 0}, "on_each_pair's_order": {"agree": 0, "disagree": 0, "too_close_to_tell": 3}, "mean_difference": -0.22, "mean_absolute_difference_as_percent_of_the_mean_size": 6.2, "mean_absolute_difference_in_changes_between_members_as_percent_of_their_mean_size": null}, "HSE06 against r²SCAN": {"on_each_member's_sign": {"agree": 3, "disagree": 0}, "on_each_pair's_order": {"agree": 0, "disagree": 0, "too_close_to_tell": 3}, "mean_difference": 0.157, "mean_absolute_difference_as_percent_of_the_mean_size": 4.4, "mean_absolute_difference_in_changes_between_members_as_percent_of_their_mean_size": null}}}, {"quantity": "the mean over a film of the size of ¹¹⁵In's C_Q at the nearest metal to an H on metal at charge +2, in MHz", "methods_and_checks": ["Plane-wave PAW DFT in VASP 6.6.1, with the potentials In_d, Ga_d_GW, Zn, O and H, at 450 eV, in a periodic amorphous cell of about 72 metal atoms, made self-consistent at the one k-point (¼, ¼, ¼). Each run begins with a rough one in PBEsol, which in a charged cell gives a BRMIX warning, as it starts from neutral atoms. Every run is a single point at a structure that r²SCAN relaxed in our DFT code, in a cell that a learned potential had quenched. A defect's structure is a minimum from a search about one site. It needn't be the lowest there, nor its charge the stable one. The cell has one defect for about 100 O, and a uniform background cancels any charge. Its O are matched to the perfect film's by the least movement, which also names any vacant site, and a distance from the defect is from the nearest of that site and its H. r²SCAN and LAK are meta-GGAs, and HSE06 is a screened hybrid. A quadrupole coupling, as NMR sees it, is C_Q = eQV_zz/h, where V_zz is the largest principal value in size of the electric field gradient at the nucleus, with the atoms at rest and no spin. η is that tensor's asymmetry, from 0 to 1, and near 1 the sign of C_Q means little. Q is 2.85783 for ²H, −25.58 for ¹⁷O, 772 for ¹¹⁵In, 107 for ⁷¹Ga and 122 for ⁶⁷Zn, in mb (Pyykkö, Mol. Phys. 116, 1328, 2018), the last good to 8%. The cores are frozen, so their polarisation is left out. The atoms described are any H, any hydroxyl's O, the nearest metal to any H on metal and, where electrons are trapped, the nearby metal or pair of metals whose spheres gain most s electrons in r²SCAN. Beside an H, those must also match the metals that hold the electrons in our DFT code. If that leaves no O or no metal, the most changed one is added, which is that within 4 Å whose 1s level the defect moves most, up or down. In, Ga and Zn count as bonded to O within 2.65, 2.35 and 2.5 Å, and to H within 2.45, 2.2 and 2.25, and H to O within 1.3. Against PySCF's r²SCAN with all electrons in 11 small molecules, the gradients at In, Ga and Zn were on average 10 to 12% too small with the usual potentials, and 2 to 4% with semicore ones, which free the next s and p shells. With either they were about 4% too small at O, and 3% too large at H. In four cells of amorphous InGaZnO₄, semicore potentials raised In's by 10%, Ga's by 9% and Zn's by 4%. No value here is corrected for that. In five defects' cells with the usual potentials, a cutoff of 600 eV or four k-points moved an element's in r²SCAN by under 1% on average. No larger cell was tried, and no second code has repeated a film. Against seven measured couplings of Zn, Ga and O in crystalline oxides and hydroxides, r²SCAN's median miss was 20%, which misses our bar of 15%, LAK's 20% and HSE06's 18%. r²SCAN's were 20 to 26% too small at three Ga, 43% at the one Zn, and up to 17% too large at three O. With semicore potentials, which we tried afterwards, its median miss was 18%. We found none at In or H, or in a film. Sites with no such form, which can be most of them, give no value. Two sites that lead to one form count once, and a quantity is over those that have it in all its methods. The methods share their atoms, so they can agree on a difference that is only the sample's scatter."], "members": [{"member": "In:Ga:Zn = 3:1:1, cooled at 10 K/ps", "note": "Over 4 values, with a standard error of about 51.", "r²SCAN": 181.0, "LAK": 180.0, "HSE06": 190.0}, {"member": "In:Ga:Zn = 3:1:2, cooled at 10 K/ps", "note": "Over 4 values, with a standard error of about 13. In 1, the form leaves a lasting rearrangement of the film.", "r²SCAN": 179.0, "LAK": 176.0, "HSE06": 187.0}], "agreement": {"margin": 72.0, "all methods": {"on_each_member's_sign": {"agree": 2, "disagree": 0}, "on_each_pair's_order": {"agree": 0, "disagree": 0, "too_close_to_tell": 1}}, "LAK against r²SCAN": {"on_each_member's_sign": {"agree": 2, "disagree": 0}, "on_each_pair's_order": {"agree": 0, "disagree": 0, "too_close_to_tell": 1}, "mean_difference": -2.0, "mean_absolute_difference_as_percent_of_the_mean_size": 1.1, "mean_absolute_difference_in_changes_between_members_as_percent_of_their_mean_size": null}, "HSE06 against r²SCAN": {"on_each_member's_sign": {"agree": 2, "disagree": 0}, "on_each_pair's_order": {"agree": 0, "disagree": 0, "too_close_to_tell": 1}, "mean_difference": 8.5, "mean_absolute_difference_as_percent_of_the_mean_size": 4.7, "mean_absolute_difference_in_changes_between_members_as_percent_of_their_mean_size": null}}}, {"quantity": "the mean over a film of the size of ⁶⁷Zn's C_Q at the nearest metal to an H on metal at charge 0, in MHz", "methods_and_checks": ["Plane-wave PAW DFT in VASP 6.6.1, with the potentials In_d, Ga_d_GW, Zn, O and H, at 450 eV, in a periodic amorphous cell of about 72 metal atoms, made self-consistent at the one k-point (¼, ¼, ¼). Each run begins with a rough one in PBEsol, which in a charged cell gives a BRMIX warning, as it starts from neutral atoms. Every run is a single point at a structure that r²SCAN relaxed in our DFT code, in a cell that a learned potential had quenched. A defect's structure is a minimum from a search about one site. It needn't be the lowest there, nor its charge the stable one. The cell has one defect for about 100 O, and a uniform background cancels any charge. Its O are matched to the perfect film's by the least movement, which also names any vacant site, and a distance from the defect is from the nearest of that site and its H. r²SCAN and LAK are meta-GGAs, and HSE06 is a screened hybrid. A quadrupole coupling, as NMR sees it, is C_Q = eQV_zz/h, where V_zz is the largest principal value in size of the electric field gradient at the nucleus, with the atoms at rest and no spin. η is that tensor's asymmetry, from 0 to 1, and near 1 the sign of C_Q means little. Q is 2.85783 for ²H, −25.58 for ¹⁷O, 772 for ¹¹⁵In, 107 for ⁷¹Ga and 122 for ⁶⁷Zn, in mb (Pyykkö, Mol. Phys. 116, 1328, 2018), the last good to 8%. The cores are frozen, so their polarisation is left out. The atoms described are any H, any hydroxyl's O, the nearest metal to any H on metal and, where electrons are trapped, the nearby metal or pair of metals whose spheres gain most s electrons in r²SCAN. Beside an H, those must also match the metals that hold the electrons in our DFT code. If that leaves no O or no metal, the most changed one is added, which is that within 4 Å whose 1s level the defect moves most, up or down. In, Ga and Zn count as bonded to O within 2.65, 2.35 and 2.5 Å, and to H within 2.45, 2.2 and 2.25, and H to O within 1.3. Against PySCF's r²SCAN with all electrons in 11 small molecules, the gradients at In, Ga and Zn were on average 10 to 12% too small with the usual potentials, and 2 to 4% with semicore ones, which free the next s and p shells. With either they were about 4% too small at O, and 3% too large at H. In four cells of amorphous InGaZnO₄, semicore potentials raised In's by 10%, Ga's by 9% and Zn's by 4%. No value here is corrected for that. In five defects' cells with the usual potentials, a cutoff of 600 eV or four k-points moved an element's in r²SCAN by under 1% on average. No larger cell was tried, and no second code has repeated a film. Against seven measured couplings of Zn, Ga and O in crystalline oxides and hydroxides, r²SCAN's median miss was 20%, which misses our bar of 15%, LAK's 20% and HSE06's 18%. r²SCAN's were 20 to 26% too small at three Ga, 43% at the one Zn, and up to 17% too large at three O. With semicore potentials, which we tried afterwards, its median miss was 18%. We found none at In or H, or in a film. Sites with no such form, which can be most of them, give no value. Two sites that lead to one form count once, and a quantity is over those that have it in all its methods. The methods share their atoms, so they can agree on a difference that is only the sample's scatter."], "members": [{"member": "In:Ga:Zn = 3:1:1, cooled at 10 K/ps", "note": "Over 7 values, with a standard error of about 1.8. In 1, the form relaxes to another structure in HSE06. In 1, the form leaves a lasting rearrangement of the film.", "r²SCAN": 16.1, "LAK": 16.2, "HSE06": 16.4}, {"member": "In:Ga:Zn = 3:1:2, cooled at 10 K/ps", "note": "Over 5 values, with a standard error of about 4.3. In 1, the form leaves a lasting rearrangement of the film. In 1, the form lies over another that a wider search found at its site.", "r²SCAN": 22.6, "LAK": 23.0, "HSE06": 23.2}], "agreement": {"margin": 6.1, "all methods": {"on_each_member's_sign": {"agree": 2, "disagree": 0}, "on_each_pair's_order": {"agree": 1, "disagree": 0}}, "LAK against r²SCAN": {"on_each_member's_sign": {"agree": 2, "disagree": 0}, "on_each_pair's_order": {"agree": 1, "disagree": 0}, "mean_difference": 0.25, "mean_absolute_difference_as_percent_of_the_mean_size": 1.3, "mean_absolute_difference_in_changes_between_members_as_percent_of_their_mean_size": 4.6}, "HSE06 against r²SCAN": {"on_each_member's_sign": {"agree": 2, "disagree": 0}, "on_each_pair's_order": {"agree": 1, "disagree": 0}, "mean_difference": 0.45, "mean_absolute_difference_as_percent_of_the_mean_size": 2.3, "mean_absolute_difference_in_changes_between_members_as_percent_of_their_mean_size": 4.6}}}]}